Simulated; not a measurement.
{"formula": "CaPd2As2", "space_group": "I4/mmm", "property": "surface energy and work function", "of": {"face": "(0 0 1)", "terminations": ["Ca, with As at 1.22 Å beneath it as cut", "As, with 2 Pd at 1.33 Å beneath it as cut"]}, "method": {"name": "r²SCAN on a slab", "program": "dft", "known_error": "In our r²SCAN tests, work functions were 0.2 eV too low on average and up to 0.7 (37 faces of 16 crystals), and five elements' mean surface energies within 21% of measurement; compounds' are untested."}, "notes": ["The surface stress is rough: in our test on one face of a metal, it went from 0.8 to 1.9 N/m with the mesh and the thickness.", "The cut breaks 21.7 Ca–As (3.28 Å) and 5.4 As–As (2.45 Å) bonds per nm², for the two new faces together.", "The slab's two sides differ, so its energy and stress are their means, and any pair of numbers is in the order of the terminations.", "The slab is bare and stoichiometric. A learned potential (PET-OMat) chose its cut and starting positions, from which r²SCAN relaxed it, with its middle held. A reconstruction may have been missed, and no other thickness was tried."], "structure": {"cell": {"a": 4.298, "c": 10.241}, "sites": [["Ca", "2a", 0, 0, 0], ["Pd", "4d", 0, 0.5, 0.25], ["As", "4e", 0, 0, 0.3804]], "relaxed_in": "r²SCAN", "starting_structure": "a calculated one from the Materials Project", "slab": {"atoms": 15, "thickness_A": 15.4, "surface_cell": {"a": 4.3, "b": 4.3, "gamma": 90.0}}}, "values": {"mean_surface_energy_J_per_m2": 0.9, "work_function_eV": [2.36, 4.81], "mean_tensile_surface_stress_averaged_over_directions_N_per_m": 0.6, "outer_atoms_move_out_from_slab_middle_A": [{"Ca": -0.48}, {"As": -0.09}]}, "ground_state": {"method": "r²SCAN", "program": "dft", "energy_above_hull_meV_per_atom": 15, "magnetic_order": "none"}, "notes_on_the_results": {"notes": ["Another cut of this face gives 0.91 J/m²."]}, "run_times": {"this_property": ["The learned potential PET-OMat, first guess at the structure, which DFT may not use (5 atoms): 8 s on 4 vCPUs (Intel Xeon).", "The learned potential PET-OMat, screening and relaxations of candidate slabs, 3 runs (at most 112 atoms): from 55 s (1 face) to 3.0 min (13 faces) on 16 vCPUs, summing to 4.9 min.", "r²SCAN relaxation in a fixed cell (30 atoms, 45 k-points, cell with vacuum, 7 steps): 66 s on 16 vCPUs (AMD EPYC).", "r²SCAN single point (30 atoms, 91 k-points, cell with vacuum): 49 s on 16 vCPUs (AMD EPYC).", "r²SCAN single point (5 atoms, 2,275 k-points): 55 s on 4 vCPUs (AMD EPYC 9R45).", "r²SCAN relaxation in a fixed cell, 4 runs (cell with vacuum): from 30 s (15 atoms, 81 k-points, 5 steps) to 1.8 min (40 atoms, 35 k-points, 5 steps) on 16 vCPUs (AMD EPYC), summing to 4.2 min.", "r²SCAN single point, 3 runs: from 19 s (5 atoms, 13×13×13 k-mesh) to 62 s (15 atoms, 169 k-points, cell with vacuum) on 4 vCPUs (AMD EPYC), summing to 2.3 min.", "r²SCAN single point, 5 runs: from 30 s (10 atoms, 1,183 k-points) to 1.7 min (40 atoms, 70 k-points, cell with vacuum) on 16 vCPUs (AMD EPYC), summing to 4.9 min.", "Together these used 4.5 vCPU-hours.", "These runs were for 5 cuts of its faces together."]}}